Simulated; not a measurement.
{"formula": "TiTa14W", "space_group": "Cmmm", "property": "relaxed structure and formation energy", "method": {"name": "r²SCAN", "program": "dft", "known_error": "On alloys and other crystals with few anions or none in our tests, it missed measured formation enthalpies by 0.05 eV per atom and volumes by 1.5% on average. Its competing phases and elements may have used any of our builds. Put on one zero, their energies agreed within 0.13 meV per atom in nine of ten, but about one magnetic run in fifty ended in another state."}, "notes": ["A learned potential took the relaxation's first steps, and DFT finished it. No distortion of lower symmetry was looked for, except any that an order of spins or orbitals brings, so the crystal may be unstable against one.", "The values with spin–orbit coupling rest on a further run, with no atom moved and the spins started along c. All the others leave it out.", "The hull is built from a list of measured and predicted phases of these elements, in the same method. Most of those were relaxed by a learned potential and then loosely by DFT, which in a few left the potential's cell as it was.", "In our tests the cohesive energies of 22 transition metals missed by 0.4 eV per atom on average, and a compound carries its elements' errors in proportion.", "The states at the Fermi level are averaged over about 0.1 eV.", "A label such as Ta1 counts that element's sites, in the structure's order.", "The formation energy is relative to ω-Ti (lower in r²SCAN than its usual form), bcc Ta and bcc W.", "Our list of phases has no other structure of this formula, so none was compared."], "caution": "Some of these results are doubtful; see the notes after them.", "structure": {"cell": {"a": 6.597, "b": 9.304, "c": 9.292}, "sites": [["Ti", "2a", 0, 0, 0], ["Ta", "2c", 0.5, 0, 0.5], ["Ta", "2d", 0, 0, 0.5], ["Ta", "4e", 0.25, 0.25, 0], ["Ta", "4f", 0.25, 0.25, 0.5], ["Ta", "8n", 0, 0.2456, 0.2494], ["Ta", "8o", 0.2559, 0, 0.2445], ["W", "2b", 0.5, 0, 0]], "relaxed_in": "r²SCAN", "before_relaxation": {"source": "a calculated one from the Alexandria database", "space_group": "Cmmm", "cell": {"a": 6.638, "b": 9.326, "c": 9.341}, "sites": [["Ti", "2a", 0, 0, 0], ["Ta", "2c", 0.5, 0, 0.5], ["Ta", "2d", 0, 0, 0.5], ["Ta", "4e", 0.25, 0.25, 0], ["Ta", "4f", 0.25, 0.25, 0.5], ["Ta", "8n", 0, 0.246, 0.2496], ["Ta", "8o", 0.2557, 0, 0.2447], ["W", "2b", 0.5, 0, 0]]}}, "values": {"formation_energy_eV_per_atom": -0.001, "energy_above_hull_meV_per_atom": 21, "cohesive_energy_eV_per_atom": 7.75, "band_gap_eV": 0.0, "states_at_fermi_level_per_eV_per_atom": 1.21, "unenhanced_sommerfeld_coefficient_mJ_per_K2_per_mol_of_atoms": 2.85, "density_g_per_cm3": 16.1, "volume_Å3_per_atom": 17.82, "magnetic_order": "ferromagnetic", "kind_of_order_is_decided_in_this_method": false, "net_moment_μB_per_formula_unit": 0.33, "formation_energy_with_spin_orbit_eV_per_atom": -0.003, "band_gap_with_spin_orbit_eV": 0.0, "dimensions_of_bonding": 3, "is_polar": false, "nearest_neighbours_Å": {"Ta–W": 2.78, "Ti–Ta": 2.83, "Ta–Ta": 2.84}, "neighbours": {"Ti": "12 Ta (4 at 2.83, 4 at 2.85 and 4 at 3.25 Å) and 2 W at 3.30 Å", "Ta1 and Ta4": "14 Ta (8 at 2.85 to 2.87 and 6 at 3.30 to 3.32 Å)", "Ta2": "14 Ta at 2.85 to 3.30 Å", "Ta3": "10 Ta (4 at 2.84, 4 at 3.25 and 2 at 3.30 Å), 2 Ti at 2.85 Å and 2 W at 2.85 Å", "Ta5": "12 Ta (8 at 2.84 to 2.86 and 4 at 3.26 to 3.32 Å), 1 Ti at 3.25 Å and 1 W at 3.31 Å", "Ta6": "1 W at 2.78 Å, 1 Ti at 2.83 Å and 12 Ta at 2.84 to 3.38 Å", "W": "12 Ta (4 at 2.78, 4 at 2.85 and 4 at 3.31 Å) and 2 Ti at 3.30 Å"}, "lowest_mixture_of_other_formulas": [{"formula": "Ta", "space_group": "P-42_1m", "share_of_atoms": 0.688, "formation_energy_eV_per_atom": -0.01, "lies_below_the_elements_reference": true, "structure_is_from": "the Materials Project"}, {"formula": "Ta3W", "space_group": "Immm", "share_of_atoms": 0.25, "formation_energy_eV_per_atom": -0.064, "structure_is_from": "Alexandria"}, {"formula": "Ti", "share_of_atoms": 0.062}], "energy_above_that_mixture_meV_per_atom": 21}, "notes_on_the_results": {"notes": ["Another state ties with parallel spins, which are shown by convention.", "The relaxed crystal is itself among the listed phases, one from Alexandria.", "The magnetic order is undecided, since the lowest states are too close to rank with confidence. DFT often gives a metal weak moments that the real one lacks, so this one's may not be real.", "Its states at the Fermi level have no value with spin–orbit coupling, since the ground state and the further runs with it and without it don't all have the same net moment, which may or may not be the coupling's doing."]}, "run_times": {"relaxation_and_ground_state": ["The learned potential PET-MAD, first guess at the structure, which DFT may not use (16 atoms): 11 s on 4 vCPUs (AMD EPYC).", "r²SCAN single point, 2 runs (16 atoms): 16 s (108 k-points, light settings) and 27 s (32 k-points, spin-polarised) on 4 vCPUs (AMD EPYC).", "r²SCAN single point, 10 runs (spin-polarised): from 8 s (16 atoms, 128 k-points, light settings) to 4.0 min (32 atoms, 400 k-points) on 16 vCPUs (AMD EPYC), summing to 11 min.", "r²SCAN relaxation, 4 runs (spin-polarised): from 34 s (16 atoms, 144 k-points, 5 steps) to 4.4 min (32 atoms, 400 k-points, 4 steps) on 16 vCPUs (AMD EPYC), summing to 7.3 min.", "r²SCAN single point (32 atoms, 64 k-points, spin-polarised, light settings): 3.0 min on 16 vCPUs (AMD EPYC).", "r²SCAN single point with band energies (16 atoms, 800 k-points, bands at 140 k-points, spin-polarised): 85 s on 16 vCPUs (AMD EPYC).", "r²SCAN single point with density of states (16 atoms, 108 k-points, 864-point k-mesh for the density of states, spin-polarised): 39 s on 16 vCPUs (AMD EPYC).", "r²SCAN+SOC single point with density of states (16 atoms, 108 k-points, 864-point k-mesh for the density of states): 98 s on 16 vCPUs (AMD EPYC).", "Together these used 6.6 vCPU-hours."]}}